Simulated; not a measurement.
{"material": "amorphous SiO₂/largely crystalline HfO₂ with an oxide layer of 75% B and 25% La", "family": "dipole layers between amorphous silica and largely crystalline hafnia", "design": {"dopant": "B", "codopant": "La", "share": 25}, "added_cations_1e14_per_cm2": {"B": 5.44, "La": 1.81}, "method": "Learned potentials made this structure. NEP89 quenched the two films, and PET-MAD relaxed them, and then, with every mass set to 25 u, melted the middle of the stack at 5000 K, held it at 3200 K for 4.5 ps, cooled it to 1400 K in 9 ps and then to 100 K, and relaxed it. r²SCAN at 500 eV (PAW, Γ point, dipole correction) then relaxed it for up to 12 steps, towards 0.12 eV/Å. Atoms tagged 0 stayed where the potentials put them, and those tagged 2 moved as one body. The undoped stacks' and crystalline oxides' values were calculated beforehand in the DFT code, with the same PAW files. A threshold shift is the vacuum step of a blank, which is the same stack with a layer of HfO₂, less this stack's.", "check_against_measurements": "This method missed its check: for six elements, differences between mean shifts were 0.32 V off, where 0.25 was allowed and predicting no change gives 0.44. That supports a large change's direction, and not its size. The other quantities are unchecked.", "limits": "There is no silicon channel, gate metal or fixed charge, and the layer was put at the interface by hand. The potentials have no explicit long-range electrostatics. PET-MAD's energies favour large dipoles more than r²SCAN's do, so it probably exaggerates differences between layers. The slab's free faces can set its gap. The melt's height is fixed by an assumed volume for each oxide, which the added thickness mostly repeats.", "note": "This is one small glass. Its step scatters from glass to glass by 0.6 to 1.2 V, depending on the layer, so only the mean of many is a prediction. A state's shares are as the DFT code divides it among the atoms, and another division would give other shares.", "zero_of_the_shifts": "The blank only adds HfO₂ to HfO₂, which should shift nothing, yet its vacuum step lies 0.26 ± 0.05 V from that of the stack with no layer, for an unknown cause. So the zero of these shifts is unsure by about that much, and those from the blank were mostly more negative than the measured ones.", "threshold_shift_of_all_cells_V": {"mean": -0.348, "standard_error": 0.078, "cells": 126, "mean_from_the_stack_with_no_layer": -0.085}, "r2SCAN": {"vacuum_step_hafnia_less_silica_eV": -0.614, "slab_gap_eV": 4.16, "highest_filled_state_shares": {"O": 0.95, "Si": 0.0, "Hf": 0.05, "B": 0.0, "La": 0.0}, "lowest_empty_state_shares": {"O": 0.39, "Si": 0.0, "Hf": 0.6, "B": 0.0, "La": 0.0}, "threshold_shift_V": -0.755, "largest_force_left_eV_per_angstrom": 0.132, "dopants": {"B": {"effective_coordination_number": 2.97, "oxygen_bond_angstrom": 1.373, "share_of_its_oxygens_on_Si": 0.25, "share_of_its_oxygens_on_Hf": 0.69}, "La": {"effective_coordination_number": 4.67, "oxygen_bond_angstrom": 2.38, "share_of_its_oxygens_on_Si": 0.44, "share_of_its_oxygens_on_Hf": 0.78}}, "Si_O_Si_bridges": 42, "oxygens_on_one_Si": 12, "O_O_bonds": 0}, "structure_from_the_learned_potentials": {"cell_angstrom": [10.5, 10.5, 29.0], "elements": "O O Si O O O O Si Si O O Si O O O Si O O Si Si Si O O Si O O O Si O O Si Si O O O O O Si Si O O O Si Si O O Si O O Si O O O O O O O O O Si O Si Si O O O O Si Si O O Si Hf O O O Hf Hf O O O Hf O Hf O Hf Hf O O Hf Hf O O O O Hf O O O O Hf Hf O Hf Hf O O O O O O O O O Hf Hf Hf Hf O O O O O Hf O O Hf O O O O Hf O O O Hf Hf O O O Hf O O O O O O O O O B B O O La O B B O La B O O B", "tags": "10001011101011000110110111110011001110110101000100010101111001010000100011221212111121222222212221121212211211221112122212211111111212221122122111111111111111111111", "positions_angstrom": [[9.14, 3.151, 10.045], [0.514, 7.755, 8.112], [7.578, 5.099, 6.15], [5.448, 2.96, 7.504], [10.07, 1.025, 11.502], [6.96, 9.418, 5.933], [0.661, 4.904, 14.331], [9.973, 4.42, 10.62], [2.628, 0.563, 9.565], [1.35, 4.02, 5.566], [0.656, 9.299, 12.028], [0.034, 3.964, 6.55], [1.451, 1.693, 9.792], [6.518, 7.534, 12.614], [3.249, 5.728, 5.796], [6.077, 6.374, 8.404], [7.47, 6.648, 5.576], [9.895, 5.872, 9.854], [9.262, 1.522, 10.182], [3.808, 7.034, 6.56], [5.722, 2.387, 12.056], [6.854, 1.994, 13.149], [5.039, 7.69, 5.731], [6.77, 1.796, 14.795], [1.352, 6.206, 12.194], [7.838, 0.975, 10.561], [5.566, 1.585, 10.644], [5.066, 4.948, 10.757], [6.71, 7.757, 7.837], [0.316, 5.029, 7.742], [6.499, 0.421, 9.932], [2.273, 9.28, 11.944], [4.504, 6.445, 7.934], [2.979, 3.756, 7.637], [7.63, 0.579, 15.356], [6.26, 9.503, 10.708], [9.646, 4.722, 12.168], [4.164, 3.02, 8.461], [0.058, 5.743, 13.079], [9.617, 6.875, 13.681], [4.05, 3.232, 5.313], [1.992, 6.139, 9.521], [5.555, 2.891, 5.898], [9.863, 10.221, 12.502], [9.461, 0.794, 8.744], [3.743, 1.508, 8.87], [9.966, 0.881, 7.214], [2.239, 2.628, 11.908], [0.534, 10.145, 6.902], [2.902, 4.169, 6.046], [2.411, 9.718, 8.641], [6.031, 5.997, 9.979], [6.595, 4.036, 5.386], [5.838, 4.01, 11.825], [0.008, 2.388, 6.938], [4.328, 2.001, 12.809], [5.709, 9.81, 13.316], [3.857, 5.754, 11.524], [2.785, 8.018, 11.065], [0.559, 6.25, 8.752], [9.084, 4.483, 5.984], [6.784, 9.089, 12.248], [1.488, 8.949, 7.556], [4.351, 3.938, 9.749], [8.576, 0.774, 6.404], [6.12, 1.372, 5.723], [6.996, 5.216, 7.685], [7.029, 0.372, 6.659], [2.436, 6.456, 11.036], [2.605, 8.134, 6.67], [6.599, 0.377, 8.283], [6.583, 7.89, 6.212], [9.368, 10.127, 15.819], [5.92, 9.211, 20.387], [6.598, 5.609, 23.679], [1.679, 0.361, 21.873], [3.938, 4.085, 19.367], [2.79, 9.108, 22.155], [5.994, 7.349, 15.586], [9.456, 3.86, 21.674], [5.336, 4.664, 15.869], [1.43, 5.022, 16.081], [10.31, 8.078, 19.095], [8.964, 6.68, 18.65], [4.156, 2.111, 23.643], [3.303, 9.51, 17.892], [0.204, 0.358, 23.26], [4.209, 0.362, 21.679], [9.405, 2.111, 23.634], [2.793, 2.111, 22.164], [8.04, 5.609, 22.151], [9.403, 5.614, 23.63], [6.6, 9.104, 23.679], [4.678, 7.8, 18.166], [1.347, 2.109, 23.687], [5.455, 0.356, 23.264], [4.207, 3.858, 21.68], [5.221, 10.374, 18.142], [7.181, 7.71, 18.606], [6.926, 3.857, 21.872], [5.573, 7.34, 19.852], [5.453, 7.356, 23.257], [8.108, 5.574, 20.058], [5.454, 3.857, 23.265], [8.042, 2.108, 22.156], [2.881, 5.724, 20.048], [8.218, 5.247, 17.432], [1.676, 3.859, 21.873], [5.626, 5.135, 19.518], [1.488, 3.402, 19.249], [9.454, 7.358, 21.668], [6.926, 0.358, 21.869], [0.493, 8.892, 16.149], [8.183, 8.53, 16.375], [4.165, 0.143, 14.366], [0.201, 3.859, 23.262], [6.192, 8.694, 17.006], [2.79, 5.611, 22.157], [1.346, 5.612, 23.681], [9.458, 0.363, 21.672], [2.016, 7.73, 17.574], [4.204, 7.356, 21.673], [6.599, 2.105, 23.683], [5.595, 0.716, 19.942], [9.76, 0.846, 17.273], [9.683, 3.349, 18.913], [0.734, 1.936, 17.898], [7.161, 2.064, 19.942], [1.021, 3.192, 16.464], [3.261, 5.65, 15.349], [10.048, 0.113, 14.032], [0.201, 7.358, 23.254], [2.728, 8.906, 19.896], [1.673, 7.359, 21.862], [4.156, 9.107, 23.629], [8.04, 9.108, 22.149], [7.545, 3.888, 19.014], [0.155, 6.554, 16.677], [6.924, 7.358, 21.862], [1.348, 9.106, 23.679], [1.52, 7.293, 19.576], [9.405, 9.11, 23.624], [4.154, 5.612, 23.634], [4.178, 9.386, 15.967], [5.24, 1.538, 15.262], [4.126, 2.131, 19.763], [3.041, 9.083, 13.358], [7.153, 3.274, 15.45], [0.26, 5.5, 19.276], [2.92, 0.02, 11.071], [6.208, 3.706, 16.374], [4.064, 4.976, 16.254], [2.182, 0.594, 17.831], [6.163, 3.288, 17.652], [4.58, 7.294, 13.794], [8.383, 9.495, 12.354], [0.297, 4.119, 19.262], [2.936, 1.916, 12.821], [2.476, 1.151, 13.816], [8.126, 6.375, 15.242], [0.836, 7.8, 16.787], [3.406, 4.565, 17.388], [1.004, 3.9, 10.473], [1.564, 2.697, 10.744]]}, "structure_after_r2SCAN": {"cell_angstrom": [10.5, 10.5, 29.0], "elements": "O O Si O O O O Si Si O O Si O O O Si O O Si Si Si O O Si O O O Si O O Si Si O O O O O Si Si O O O Si Si O O Si O O Si O O O O O O O O O Si O Si Si O O O O Si Si O O Si Hf O O O Hf Hf O O O Hf O Hf O Hf Hf O O Hf Hf O O O O Hf O O O O Hf Hf O Hf Hf O O O O O O O O O Hf Hf Hf Hf O O O O O Hf O O Hf O O O O Hf O O O Hf Hf O O O Hf O O O O O O O O O B B O O La O B B O La B O O B", "tags": "10001011101011000110110111110011001110110101000100010101111001010000100011221212111121222222212221121212211211221112122212211111111212221122122111111111111111111111", "positions_angstrom": [[9.146, 3.21, 9.999], [0.514, 7.755, 8.112], [7.578, 5.099, 6.15], [5.448, 2.96, 7.504], [10.066, 1.061, 11.426], [6.96, 9.418, 5.933], [0.894, 4.977, 14.231], [10.004, 4.445, 10.6], [2.616, 0.575, 9.544], [1.35, 4.02, 5.566], [0.631, 9.294, 11.899], [0.034, 3.964, 6.55], [1.438, 1.711, 9.722], [6.585, 7.56, 12.585], [3.249, 5.728, 5.796], [6.077, 6.374, 8.404], [7.47, 6.648, 5.576], [9.906, 5.905, 9.86], [9.246, 1.585, 10.138], [3.808, 7.034, 6.56], [5.801, 2.351, 12.104], [6.907, 1.9, 13.227], [5.039, 7.69, 5.731], [6.836, 1.576, 14.88], [1.425, 6.229, 12.063], [7.79, 1.13, 10.525], [5.509, 1.485, 10.739], [5.154, 4.914, 10.756], [6.71, 7.757, 7.837], [0.316, 5.029, 7.742], [6.497, 0.436, 9.923], [2.251, 9.295, 11.879], [4.504, 6.445, 7.934], [2.979, 3.756, 7.637], [7.573, 0.218, 15.462], [6.354, 9.464, 10.594], [9.753, 4.7, 12.171], [4.164, 3.02, 8.461], [0.204, 5.764, 13.014], [9.762, 6.923, 13.548], [4.05, 3.232, 5.313], [2.037, 6.18, 9.456], [5.555, 2.891, 5.898], [9.866, 10.244, 12.388], [9.461, 0.794, 8.744], [3.743, 1.508, 8.87], [9.966, 0.881, 7.214], [2.382, 2.723, 11.728], [0.534, 10.145, 6.902], [2.902, 4.169, 6.046], [2.411, 9.718, 8.641], [6.086, 5.989, 9.973], [6.595, 4.036, 5.386], [5.978, 3.964, 11.786], [0.008, 2.388, 6.938], [4.371, 2.162, 12.866], [5.67, 9.871, 13.122], [3.933, 5.742, 11.467], [2.891, 8.04, 11.062], [0.559, 6.25, 8.752], [9.084, 4.483, 5.984], [6.808, 9.104, 12.156], [1.488, 8.949, 7.556], [4.431, 3.919, 9.739], [8.576, 0.774, 6.404], [6.12, 1.372, 5.723], [6.996, 5.216, 7.685], [7.029, 0.372, 6.659], [2.544, 6.475, 10.958], [2.605, 8.134, 6.67], [6.599, 0.377, 8.283], [6.583, 7.89, 6.212], [9.742, 10.076, 15.722], [6.456, 9.557, 20.047], [7.219, 5.928, 23.322], [2.3, 0.68, 21.516], [4.503, 4.334, 19.027], [3.411, 9.427, 21.798], [6.251, 7.582, 15.408], [10.076, 4.178, 21.318], [5.669, 4.61, 15.535], [1.768, 5.089, 15.942], [10.746, 8.327, 18.684], [9.406, 7.009, 18.063], [4.776, 2.43, 23.286], [3.706, 9.743, 17.658], [0.824, 0.676, 22.903], [4.83, 0.68, 21.322], [10.025, 2.429, 23.278], [3.414, 2.429, 21.807], [8.661, 5.927, 21.794], [10.024, 5.932, 23.274], [7.22, 9.423, 23.323], [5.169, 8.127, 17.902], [1.968, 2.428, 23.33], [6.075, 0.674, 22.907], [4.827, 4.177, 21.323], [5.592, 10.669, 17.816], [7.674, 8.078, 18.316], [7.546, 4.175, 21.515], [6.112, 7.657, 19.546], [6.074, 7.674, 22.901], [8.653, 5.952, 19.66], [6.074, 4.176, 22.908], [8.662, 2.426, 21.8], [3.384, 5.989, 19.68], [8.453, 5.41, 17.068], [2.297, 4.178, 21.517], [6.136, 5.492, 19.285], [1.808, 3.567, 18.968], [10.074, 7.676, 21.311], [7.547, 0.676, 21.513], [0.967, 9.071, 15.89], [8.706, 8.352, 16.162], [4.126, 0.272, 14.204], [0.822, 4.177, 22.906], [6.668, 8.999, 16.718], [3.411, 5.929, 21.8], [1.966, 5.93, 23.324], [10.078, 0.681, 21.316], [2.481, 7.897, 17.322], [4.825, 7.675, 21.316], [7.219, 2.424, 23.327], [6.084, 1.015, 19.596], [10.028, 0.926, 17.072], [10.007, 3.628, 18.61], [1.016, 2.071, 17.705], [7.618, 2.382, 19.61], [1.335, 3.253, 16.223], [3.58, 5.626, 14.98], [10.046, 0.199, 13.902], [0.822, 7.677, 22.898], [3.167, 9.148, 19.593], [2.293, 7.678, 21.506], [4.777, 9.425, 23.273], [8.661, 9.426, 21.792], [7.949, 4.268, 18.769], [0.611, 6.74, 16.416], [7.545, 7.677, 21.505], [1.968, 9.424, 23.323], [1.923, 7.501, 19.318], [10.026, 9.428, 23.268], [4.775, 5.93, 23.278], [4.299, 9.45, 15.681], [5.282, 1.492, 15.261], [4.502, 2.404, 19.552], [2.946, 9.2, 13.328], [7.365, 2.957, 15.623], [0.711, 5.734, 18.858], [2.893, 0.054, 11.049], [6.397, 3.677, 16.303], [4.392, 4.99, 15.895], [2.496, 0.781, 17.584], [6.201, 3.587, 17.63], [4.602, 7.538, 13.793], [8.392, 9.535, 12.258], [0.666, 4.347, 18.944], [2.97, 2.08, 12.755], [2.437, 1.335, 13.724], [8.076, 6.312, 14.853], [1.314, 7.963, 16.538], [3.75, 4.706, 17.067], [1.02, 3.934, 10.364], [1.605, 2.745, 10.631]]}, "run_times": ["melt and quench of 2 cells with the learned potential PET-MAD, 64 runs (164 atoms): 2,804 to 8,060 s each on 4 vCPUs (AMD EPYC, Intel Xeon).", "r²SCAN relaxation, 128 runs (164 atoms): 140 to 1,223 s each on 16 vCPUs (AMD EPYC, Intel Xeon).", "HSE06 single point, 4 runs (164 atoms): 433 to 554 s each on 16 vCPUs (AMD EPYC)."]}